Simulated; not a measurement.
{"formula": "SrNb10SiO19", "space_group": "P6_3", "property": "electric field gradients and quadrupole couplings", "method": {"name": "r²SCAN", "program": "dft", "known_error": "In our tests on 74 crystals, none a known magnet or with a U, 83 quadrupole couplings lay typically 10% from the measured ones, but small ones can be far off, and in four salts with nearly degenerate d orbitals Fe's Mössbauer splittings were mostly 1.6 to 3 times too large."}, "notes": ["The gradients are for atoms at rest. Vzz is the tensor's principal value of largest size. A coupling is the size of eQVzz/h, for the isotope's tabulated quadrupole moment Q (Stone, IAEA, INDC(NDS)-0833, 2021). A site's number counts its element's sites in the structure's order.", "The remaining notes are on the crystal's structure and ground state.", "r²SCAN can choose the wrong magnetic order, or give one to a crystal that really has none."], "caution": "Some of these results are doubtful; see the notes after them.", "values": {"sites": {"Sr": {"Vzz_1e21_V_per_m2": 0.82, "asymmetry": 0.01, "isotope": "87Sr", "quadrupole_coupling_size_MHz": 6.08, "highest_NQR_line_MHz": 1.01}, "Nb1": {"Vzz_1e21_V_per_m2": -0.75, "asymmetry": 0.03, "Vzz_axis": "along c", "isotope": "93Nb", "quadrupole_coupling_size_MHz": 5.78, "highest_NQR_line_MHz": 0.963}, "Nb2": {"Vzz_1e21_V_per_m2": 4.74, "asymmetry": 0.42, "Vzz_axis": "at 51° to its shortest bond (to O)", "isotope": "93Nb", "quadrupole_coupling_size_MHz": 36.7, "highest_NQR_line_MHz": 6.03}, "Nb3": {"Vzz_1e21_V_per_m2": -8.41, "asymmetry": 0.75, "Vzz_axis": "towards a neighbouring O", "isotope": "93Nb", "quadrupole_coupling_size_MHz": 65.0, "highest_NQR_line_MHz": 10.3}, "Nb4": {"Vzz_1e21_V_per_m2": -5.35, "asymmetry": 0.92, "Vzz_axis": "towards a neighbouring O", "isotope": "93Nb", "quadrupole_coupling_size_MHz": 41.4, "highest_NQR_line_MHz": 6.41}, "Si": {"Vzz_1e21_V_per_m2": 2.2, "asymmetry": 0.0}, "O1": {"Vzz_1e21_V_per_m2": 4.71, "asymmetry": 0.0, "isotope": "17O", "quadrupole_coupling_size_MHz": 2.92, "highest_NQR_line_MHz": 0.875}, "O2": {"Vzz_1e21_V_per_m2": 2.48, "asymmetry": 0.69, "isotope": "17O", "quadrupole_coupling_size_MHz": 1.53, "highest_NQR_line_MHz": 0.427}, "O3": {"Vzz_1e21_V_per_m2": 5.48, "asymmetry": 0.6, "isotope": "17O", "quadrupole_coupling_size_MHz": 3.39, "highest_NQR_line_MHz": 0.96}, "O4": {"Vzz_1e21_V_per_m2": -2.39, "asymmetry": 1.0, "isotope": "17O", "quadrupole_coupling_size_MHz": 1.48, "highest_NQR_line_MHz": 0.392}, "O5": {"Vzz_1e21_V_per_m2": -1.98, "asymmetry": 0.63, "isotope": "17O", "quadrupole_coupling_size_MHz": 1.22, "highest_NQR_line_MHz": 0.344}, "O6": {"Vzz_1e21_V_per_m2": 1.74, "asymmetry": 0.49, "isotope": "17O", "quadrupole_coupling_size_MHz": 1.08, "highest_NQR_line_MHz": 0.31}, "O7": {"Vzz_1e21_V_per_m2": 2.74, "asymmetry": 0.75, "isotope": "17O", "quadrupole_coupling_size_MHz": 1.69, "highest_NQR_line_MHz": 0.467}}}, "structure": {"cell": {"a": 7.748, "c": 14.486}, "sites": [["Sr", "2b", "1/3", "2/3", 0.0033], ["Nb", "2b", "1/3", "2/3", 0.2708], ["Nb", "6c", 0.0474, 0.8194, 0.4316], ["Nb", "6c", 0.1142, 0.6394, 0.7656], ["Nb", "6c", 0.1352, 0.4501, 0.6041], ["Si", "2a", 0, 0, 0.2144], ["O", "2a", 0, 0, 0.3282], ["O", "6c", 0.0543, 0.7893, 0.0048], ["O", "6c", 0.0794, 0.8511, 0.6843], ["O", "6c", 0.0936, 0.6416, 0.5228], ["O", "6c", 0.1007, 0.5923, 0.1841], ["O", "6c", 0.1353, 0.4383, 0.8534], ["O", "6c", 0.1596, 0.4238, 0.3416]], "relaxed_in": "r²SCAN", "starting_structure": "a guess, made by putting other elements into another crystal's structure, and relaxing or resizing it with learned potentials"}, "ground_state": {"method": "r²SCAN", "program": "dft", "energy_above_hull_meV_per_atom": 0, "magnetic_order": "antiferromagnetic"}, "notes_on_the_results": {"notes": ["By Löwdin's projections, Nb2's d orbitals hold 3.38 electrons, and dxy + dx²−y² − (dxz + dyz)/2 − dz² is +0.17, with z along the axis of Vzz; Nb3's d orbitals hold 3.64 electrons, and dxy + dx²−y² − (dxz + dyz)/2 − dz² is −0.65, with z along the axis of Vzz; Nb4's d orbitals hold 3.62 electrons, and dxy + dx²−y² − (dxz + dyz)/2 − dz² is −0.60, with z along the axis of Vzz. These counts move charge from anions to cations, so they compare only between sites with like neighbours, and to about 0.03 electron. A positive imbalance makes Vzz more positive, but uneven p orbitals, which aren't counted, often outweigh it.", "The gradients are those of the magnetic state, whose order, uneven filling of the orbitals or slight distortion can give a site a gradient or an asymmetry that the structure's symmetry forbids. Where it makes a site's atoms differ, the largest is given. Vzz runs from −2.39 to +2.39 at O4. An NQR line leaves out the hyperfine field of that order, which would split it.", "Where the asymmetry is near 1, Vzz's sign and axis say little.", "The remaining notes are on the crystal's structure and ground state.", "Where a spin is spread over several atoms, as here, the gap in r²SCAN was typically about half of HSE06's in our tests."]}, "run_times": {"this_property": ["r²SCAN single point with electric field gradients (124 atoms, 54 k-points, spin-polarised): 19 min on 32 vCPUs (Intel Xeon).", "r²SCAN single point (124 atoms, 54 k-points, spin-polarised): 54 min on 16 vCPUs (AMD EPYC).", "Together these used 25 vCPU-hours."]}}